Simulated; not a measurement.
{"formula": "Cs2KVBr6", "space_group": "Fm-3m", "property": "relaxed structure and formation energy", "method": {"name": "r²SCAN+U+rVV10 (U = 1 eV on V)", "program": "dft", "known_error": "On oxides and halides with a U in our tests, it missed measured formation enthalpies by 0.03 eV per atom and volumes by 2% on average. Its competing phases and elements may have used any of our builds. Put on one zero, their energies agreed within 0.13 meV per atom in nine of ten, but about one magnetic run in fifty ended in another state."}, "notes": ["A learned potential took the relaxation's first steps, and DFT finished it. No distortion of lower symmetry was looked for, except any that an order of spins or orbitals brings, so the crystal may be unstable against one.", "The hull is built from a list of measured and predicted phases of these elements, in the same method. Most of those were relaxed by a learned potential and then loosely by DFT, which in a few left the potential's cell as it was.", "The energies of the metals with a U, and of O₂, F₂ and Cl₂, each have a shift that is fitted to measured formation enthalpies.", "The formation energy is relative to bcc Cs, bcc K, V's fitted energy and solid Br₂.", "Our list of phases has no other structure of this formula, so none was compared.", "In our tests on five chlorides and bromides, the gap in r²SCAN with a U was up to 1.5 eV too narrow.", "r²SCAN+U+rVV10 can choose the wrong magnetic order, or give one to a crystal that really has none."], "caution": "Some of these results are doubtful; see the notes after them.", "values": {"formation_energy_eV_per_atom": -1.67, "energy_above_hull_meV_per_atom": 20, "band_gap_eV": 1.48, "gap_is_direct": false, "least_direct_gap_eV": 1.59, "density_g_per_cm3": 3.96, "volume_Å3_per_atom": 35.06, "magnetic_order": "ferromagnetic", "kind_of_order_is_decided_in_this_method": false, "net_moment_μB_per_formula_unit": 2.0, "dimensions_of_bonding": 3, "is_polar": false, "nearest_neighbours_Å": {"V–Br": 2.54, "K–Br": 3.05, "Cs–Br": 3.97}, "neighbours": {"Cs": "12 Br at 3.97 Å [CsBr₁₂ cuboctahedron]", "K": "6 Br at 3.05 Å [KBr₆ octahedron]", "V": "6 Br at 2.54 Å [VBr₆ octahedron]", "Br": "1 V at 2.54 Å, 1 K at 3.05 Å and 4 Cs at 3.97 Å"}, "lowest_mixture_of_other_formulas": [{"formula": "Cs3V2Br9", "space_group": "P6_3/mmc", "share_of_atoms": 0.7, "formation_energy_eV_per_atom": -1.555, "structure_is_by_analogy": true}, {"formula": "KBr", "space_group": "Fm-3m", "share_of_atoms": 0.2, "formation_energy_eV_per_atom": -1.979, "structure_is_from": "the Materials Project"}, {"formula": "CsBr", "space_group": "Pm-3m", "share_of_atoms": 0.1, "formation_energy_eV_per_atom": -2.06, "structure_is_from": "the Materials Project"}], "energy_above_that_mixture_meV_per_atom": 20}, "structure": {"cell": {"a": 11.194}, "sites": [["Cs", "8c", 0.25, 0.25, 0.25], ["K", "4a", 0, 0, 0], ["V", "4b", 0.5, 0.5, 0.5], ["Br", "24e", 0.2729, 0, 0]], "relaxed_in": "r²SCAN+U+rVV10 (U = 1 eV on V)", "before_relaxation": {"source": "a calculated one from the Open Quantum Materials Database", "space_group": "Fm-3m", "cell": {"a": 11.42}, "sites": [["Cs", "8c", 0.25, 0.25, 0.25], ["K", "4a", 0, 0, 0], ["V", "4b", 0.5, 0.5, 0.5], ["Br", "24e", 0.2767, 0, 0]]}}, "notes_on_the_results": {"notes": ["Another state ties with parallel spins, which are shown by convention.", "The magnetic order is undecided, since the lowest states are too close to rank with confidence. The spins lie 7.9 Å or more apart and hardly couple, so they would be paramagnetic at all but the lowest temperatures.", "The gap depends on the order: in r²SCAN+U+rVV10 and on the same k-points, another state, with opposed spins and no net moment, has a gap that is 0.10 eV wider.", "Occupations of the d shells' natural orbitals, out of 1 for each spin, with U = 1 eV on V: V, majority 0.99 × 2, 0.31 × 2, 0.13 and minority 0.24 × 2, 0.09, 0.06 × 2.", "The electrons with a U may settle in several states, and this is the lowest that a search found in this cell. The orbitals with a U have less symmetry than the starting structure, and the atoms were free to follow.", "The band gap is indirect, from X to Γ. Both edges of the gap belong to the majority spin. The least direct gap within one spin lies at X."]}, "run_times": {"relaxation_and_ground_state": ["The learned potential PET-OMat, first guess at the structure, which DFT may not use (10 atoms): 7 s on 4 vCPUs (AMD EPYC).", "r²SCAN+U+rVV10 single point, 3 runs (10 atoms): from 22 s (16 k-points, light settings) to 33 s (3×3×3 k-mesh, spin-polarised) on 4 vCPUs (Intel Xeon), summing to 87 s.", "r²SCAN+U+rVV10 search for the lowest filling of the orbitals, 2 runs (10 atoms, 2×2×2 k-mesh, spin-polarised, light settings): 20 s to 2.2 min each on 4 vCPUs (Intel Xeon).", "r²SCAN+U+rVV10 single point, 7 runs (spin-polarised): from 9 s (10 atoms, 32 k-points, light settings) to 33 s (20 atoms, 8 k-points, light settings) on 4 vCPUs (Intel Xeon), summing to 1.9 min.", "r²SCAN+U+rVV10 single point (20 atoms, 16 k-points, spin-polarised, light settings): 7 s on 16 vCPUs (Intel Xeon).", "r²SCAN+U+rVV10 relaxation (10 atoms, 3×3×3 k-mesh, spin-polarised, 7 steps): 36 s on 4 vCPUs (Intel Xeon).", "r²SCAN+U+rVV10 relaxation, 4 runs (spin-polarised, 2 steps): from 6 s (10 atoms, 3×3×3 k-mesh) to 25 s (20 atoms, 64 k-points) on 16 vCPUs (Intel Xeon), summing to 51 s.", "r²SCAN+U+rVV10 single point with band energies, 3 runs (10 atoms, 128 k-points, spin-polarised): from 9 s (bands at 11 k-points) to 18 s (bands at 20 k-points) on 16 vCPUs (Intel Xeon), summing to 41 s.", "Together these used 53 vCPU-minutes."]}}